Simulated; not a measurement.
{"formula": "KLiSO4", "space_group": "P31c", "property": "Pockels effect", "method": {"name": "r²SCAN perturbation theory for χ⁽²⁾, the Raman tensors, the Born charges and the vibrations at Γ, in a clamped cell at 0 K and at low optical frequency", "program": "The DFT code, with our own scripts for combining those by Veithen, Gonze and Ghosez's formula", "known_error": "In our tests on ten bulk crystals with gaps over 1.5 eV in r²SCAN, a main entry was typically 16% from the measured one and 0.6 to 1.3 times it, but three or four times off against films of AlN and GaN, and other entries were rougher."}, "notes": ["r is in Voigt's notation, with x along a and z along c. Symmetry gives the entries that aren't listed, and all change sign in the inverted crystal.", "Each largest value is over all polarisations of the light and directions of the field. The field's sense, which isn't given, is the one that makes r positive, and its parts' signs follow that.", "A field E changes the refractive index n by −n³rE/2.", "The remaining notes are on the crystal's structure and ground state.", "The gap in r²SCAN is typically 20 to 30% too narrow, by our tests."], "values": {"largest_r_pm_per_V": 1.35, "largest_n3r_pm_per_V": 4.38, "largest_n3r_over_the_permittivity_along_the_field_pm_per_V": 0.84, "of_the_largest_r": {"light_polarised": "along c", "field": "along c", "electrons_part_pm_per_V": 0.61, "ions_part_pm_per_V": 0.75, "clamped_permittivity_along_the_field": 5.24, "vibrations_that_give_most": [{"frequency_cm-1": 132, "part_pm_per_V": 0.58, "kinetic_energy": "72% on K and 18% on O"}, {"frequency_cm-1": 1116, "part_pm_per_V": -0.37, "kinetic_energy": "57% on O and 43% on S"}, {"frequency_cm-1": 403, "part_pm_per_V": 0.25, "kinetic_energy": "87% on Li and 13% on O"}]}, "r_pm_per_V": {"r33": -1.35, "r51": 0.58, "r13": 0.54, "r11": -0.43}, "electrons_parts_pm_per_V": {"r33": -0.61, "r51": 0.39, "r13": 0.39, "r11": -0.35}, "ions_parts_pm_per_V": {"r33": -0.75, "r51": 0.19, "r13": 0.15, "r11": -0.08}, "refractive_indices_for_light_polarised": {"across c": 1.478, "along c": 1.48}}, "measured": ["Measured on KLiSO4 (II, P63): refractive index 1.4738 (at 546.1 nm, in the basal plane).", "Measured on LiKSO4 (P63): refractive index 1.4703 (single crystal, at 656 nm, along c).", "Measured on KLiSO4 (P63): refractive index 1.471 (powder, at 589 nm, in the basal plane, grain immersion in white light).", "Measured on LiKSO4 (hexagonal, P63): refractive index 1.4759 (at 486.1 nm, along c).", "Measured on LiKSO4 (P63): refractive index 1.4759 (single crystal, at 486 nm, in the basal plane).", "Measured on LiKSO4 (P63): refractive index 1.4717 (at 589 nm, along c, 298 K)."], "structure": {"cell": {"a": 5.11, "c": 8.706}, "sites": [["K", "2a", 0, 0, 0], ["Li", "2b", "1/3", "2/3", 0.1872], ["S", "2b", "1/3", "2/3", 0.7983], ["O", "2b", "1/3", "2/3", 0.9684], ["O", "6c", 0.0574, 0.3946, 0.7432]], "relaxed_in": "r²SCAN", "starting_structure": "a calculated one from the Materials Project"}, "ground_state": {"method": "r²SCAN", "program": "dft", "energy_above_hull_meV_per_atom": 0, "magnetic_order": "none"}, "notes_on_the_results": {"notes": ["The electrons' response keeps r²SCAN's own gap, which is about 6.1 eV on its k-mesh, though a mesh can miss the band edges. The cell is clamped, as above its acoustic resonances, so the part that a piezoelectric strain adds is left out.", "The product n³r is largest for about the same light and field as r.", "The ratio of n³r to the clamped permittivity along the field is largest for about the same light and field as r.", "The remaining notes are on the crystal's structure and ground state.", "The crystal's relaxation began in space group Cc with 14 atoms in the primitive cell, and ended within 0.03 Å of the higher symmetry of space group P31c."]}, "run_times": {"this_property": ["r²SCAN DFPT Raman tensors and χ⁽²⁾ with their ground state (14 atoms, 18 k-points, 48-point k-mesh for the density and further k-points of its own for the field's response): 46 s on 16 vCPUs (Intel Xeon).", "r²SCAN DFPT Γ-point phonons, permittivity and Born charges with their ground state (14 atoms, 48 k-points, further k-points of its own for the field's response): 21 s on 16 vCPUs (AMD EPYC).", "Together these used 18 vCPU-minutes."]}}